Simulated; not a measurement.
{"formula": "ScTa2Pt9", "space_group": "P4/mmm", "property": "plasma frequency and Fermi velocity", "method": {"name": "r²SCAN", "program": "The DFT code and BoltzTraP2 26.3.1", "known_error": "In our tests on 28 metals, its plasma frequencies missed the measured ones by 13% in the median and were mostly too high, most of all in the magnets Fe and FeSn, at 1.7 and 2.6 times the measured."}, "notes": ["BoltzTraP2 interpolated the bands from 270 irreducible k-points. The sums over the Fermi surface are at 300 K, without spin–orbit coupling. The plasma frequency is Drude's, unscreened. All electrons are taken to have one mean free path λ, which isn't calculated. Correlations that make electrons heavier are left out."], "structure": {"cell": {"a": 3.967, "c": 11.969}, "sites": [["Sc", "1a", 0, 0, 0], ["Ta", "2g", 0, 0, 0.3294], ["Pt", "1c", 0.5, 0.5, 0], ["Pt", "2e", 0, 0.5, 0.5], ["Pt", "2h", 0.5, 0.5, 0.337], ["Pt", "4i", 0, 0.5, 0.1715]], "relaxed_in": "r²SCAN", "starting_structure": "a calculated one from the Alexandria database"}, "values": {"plasma_frequency_eV": 2.44, "rms_fermi_velocity_1e5_m_per_s": 2.44, "resistivity_times_mean_free_path_1e-16_ohm_m2": 22.9, "lowest_plasma_frequency_eV": 1.73, "highest_plasma_frequency_eV": 2.72, "resistivity_times_mean_free_path_along_best_axis_1e-16_ohm_m2": 17.9, "resistivity_times_mean_free_path_along_worst_axis_1e-16_ohm_m2": 51.2}, "ground_state": {"method": "r²SCAN", "program": "dft", "energy_above_hull_meV_per_atom": 68, "magnetic_order": "none"}, "notes_on_the_results": {"notes": ["The plasma frequency is 2.72 eV in the ab plane and 1.73 along c, with a root mean square of 2.44. On their own k-mesh, these sums have 0.60 states per eV and atom at the Fermi level.", "The resistivity times λ is 17.9 × 10⁻¹⁶ Ω m² in the ab plane and 51.2 along c, with a harmonic mean of 22.9."]}, "run_times": {"this_property": ["r²SCAN single point with band energies (12 atoms, 256 k-points, bands at 56 k-points): 12 s on 4 vCPUs (AMD EPYC).", "r²SCAN single point with band energies, 4 runs (12 atoms, 256 k-points): from 11 s (bands at 126 k-points) to 28 s (bands at 320 k-points) on 16 vCPUs, summing to 74 s.", "BoltzTraP2, band interpolation and Boltzmann transport, 3 runs (12 atoms, 9 bands): from 3 s (56 irreducible k-points) to 6 s (270 irreducible k-points) on 4 vCPUs (Intel Xeon), summing to 13 s.", "Together these used 21 vCPU-minutes."]}}